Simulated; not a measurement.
{"formula": "Sr2BiPoO6", "space_group": "P2_1/c", "property": "electric field gradients and quadrupole couplings", "method": {"name": "r²SCAN", "program": "dft", "known_error": "In our tests on 74 crystals, 83 quadrupole couplings of various elements lay typically 10% from the measured ones, and within 25% four times in five, though small ones can be far off."}, "notes": ["The gradients are for atoms at rest. Vzz is the tensor's principal value of largest size. A coupling is the size of eQVzz/h, for the isotope's tabulated quadrupole moment Q (Stone, IAEA, INDC(NDS)-0833, 2021, and for Bi arXiv:2503.19488). A site's number counts its element's sites in the structure's order. The gradients are calculated with harder PAW data than usual, which can change the gradients at elements other than Bi by about a tenth.", "Spin–orbit coupling is left out, which can move the gradients at and beside Bi and Po. In our tests it moved some heavy elements' by next to nothing, and Bi's in Bi₂Se₃ by over half.", "The remaining notes are on the crystal's structure and ground state.", "Rough estimates, from structures that learned potentials relaxed, put some other structures of this formula higher, and DFT didn't calculate them.", "Nearly all the compounds of Po from which the hull is built are copies of like elements' compounds, so a missing competing phase is likelier than usual."], "caution": "Some of these results are doubtful; see the notes after them.", "values": {"sites": {"Sr": {"Vzz_1e21_V_per_m2": -5.43, "asymmetry": 0.27, "isotope": "87Sr", "quadrupole_coupling_size_MHz": 40.0, "highest_NQR_line_MHz": 6.63}, "Bi": {"Vzz_1e21_V_per_m2": 4.15, "asymmetry": 0.82, "Vzz_axis": "at 60° to its shortest bond (to O)", "isotope": "209Bi", "quadrupole_coupling_size_MHz": 42.4, "highest_NQR_line_MHz": 6.66}, "Po": {"Vzz_1e21_V_per_m2": -2.62, "asymmetry": 1.0}, "O1": {"Vzz_1e21_V_per_m2": 9.73, "asymmetry": 0.06, "isotope": "17O", "quadrupole_coupling_size_MHz": 6.02, "highest_NQR_line_MHz": 1.8}, "O2": {"Vzz_1e21_V_per_m2": 9.67, "asymmetry": 0.05, "isotope": "17O", "quadrupole_coupling_size_MHz": 5.99, "highest_NQR_line_MHz": 1.8}, "O3": {"Vzz_1e21_V_per_m2": 9.6, "asymmetry": 0.12, "isotope": "17O", "quadrupole_coupling_size_MHz": 5.94, "highest_NQR_line_MHz": 1.78}}}, "structure": {"cell": {"a": 5.963, "b": 6.166, "c": 10.413, "beta": 124.9}, "sites": [["Sr", "4e", 0.2357, 0.0506, 0.7496], ["Bi", "2a", 0, 0, 0], ["Po", "2d", 0.5, 0, 0.5], ["O", "4e", 0.1509, 0.1987, 0.4464], ["O", "4e", 0.2486, 0.7075, 0.4439], ["O", "4e", 0.3585, 0.0416, 0.2546]], "relaxed_in": "r²SCAN", "starting_structure": "a guess, made by putting other elements into another crystal's structure, with its cell estimated from like compounds, by learned potentials and a fit to DFT's volumes"}, "ground_state": {"method": "r²SCAN", "program": "dft", "energy_above_hull_meV_per_atom": 22, "magnetic_order": "none"}, "notes_on_the_results": {"notes": ["By Löwdin's projections, Bi's p orbital along the axis of Vzz holds 0.54 electrons, and the two across it 0.55 each on average. These counts move charge from anions to cations, so they compare only between sites with like neighbours, and to about 0.03 electron. In our tests an imbalance of under 0.2 electron followed the gradient poorly.", "At Sr, Po, O1, O2 and O3, a coarser mesh of k-points may change the gradient by up to a quarter, or by 0.04 × 10²¹ V/m² where it is small.", "Where the asymmetry is near 1, Vzz's sign and axis say little."]}, "run_times": {"this_property": ["r²SCAN single point with electric field gradients, 2 runs (20 atoms, 800 eV cutoff): 21 s (294 k-points) and 49 s (640 k-points) on 16 vCPUs (AMD EPYC).", "r²SCAN single point (20 atoms, 294 k-points): 33 s on 16 vCPUs (Intel Xeon).", "Together these used 27 vCPU-minutes."]}}